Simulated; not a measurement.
{"formula": "Co2ZnAl", "space_group": "P4/mmm", "property": "magnetocrystalline anisotropy and orbital moments", "method": {"name": "r²SCAN with spin–orbit coupling, in the projected form, by second variation, summed by tetrahedra, without the spins' canting", "program": "dft", "known_error": "On 20 ferromagnetic metals in our tests, given their measured structures and orders, it had the measured easy direction for 16 and the anisotropy constant within a factor of two for 10, but another order can reverse its sign. r²SCAN has no unique form for spins that can tilt. On 60 random magnets with small cells, in the DFT code but with smearing, older PAW data and coarser k-meshes, the spin–orbit part in its multicollinear form, which we trust less, differed from the projected form's by a median of 21%, and had the other sign for 6."}, "notes": ["The anisotropy is for 0 K, and includes the dipolar energy. We haven't tested the orbital moments against measurements.", "The remaining notes are on the crystal's structure and ground state.", "r²SCAN puts the magnetic metals Cr, Fe and Co too low in energy beside many of their compounds, so one that has been made can seem unstable, most of all where that element is among its competing phases.", "r²SCAN can give a metal moments that are too large, or that the real one lacks, and can choose the wrong order."], "caution": "The crystal's structure or ground state is in some doubt; see the notes after the results.", "values": {"anisotropy_constant_MJ_per_m3": 2.73, "anisotropy_energy_meV_per_magnetic_atom": 0.4, "easy_axis": "[1 −1 0]", "direction_is_clear_of_the_k_point_error": true, "orbital_moments_μB": {"spins along [1 −1 0]": {"Co": 0.077}, "spins along [110]": {"Co": 0.052}}}, "structure": {"cell": {"a": 4.069, "c": 2.808}, "sites": [["Co", "2e", 0, 0.5, 0.5], ["Zn", "1a", 0, 0, 0], ["Al", "1c", 0.5, 0.5, 0]], "relaxed_in": "r²SCAN", "starting_structure": "a calculated one from the Alexandria database"}, "ground_state": {"method": "r²SCAN", "program": "dft", "energy_above_hull_meV_per_atom": 102, "magnetic_order": "antiferromagnetic"}, "notes_on_the_results": {"notes": ["In the calculated order, spins are opposed in all of the Co–Co pairs at 2.81 Å and in half at 2.88 Å. The real crystal's pattern can be another.", "Spin–orbit coupling is added to the collinear state by second variation. In r²SCAN the spin moments within atomic spheres are Co ±1.12 μB.", "The easiest direction is [1 −1 0]. Spins along [110] cost 0.396 meV per magnetic atom more, and along c, the hardest, 0.398. The barrier between the first two is K = 2.73 MJ/m³, to within about 0.05 from the k-points and how they are summed. The order has less symmetry than the crystal, and these directions are for one of its domains.", "In meV per magnetic atom, the energy along [110] less that along [1 −1 0] is made of +0.376 from spin–orbit coupling in second variation with smearing, +0.013 from removing the smearing and +0.008 from the dipolar fields between the atoms (without a sample's shape). Half the change in each element's spin–orbit energy is Co +0.374, Zn −0.005, Al +0.000. That splits what two elements cause together equally between them, and would add up to the first part if second order were exact.", "Orbital moments are means over a site's atoms, projected on orthogonalised (Löwdin) atomic orbitals, in second variation, and positive where parallel to the atom's spin.", "The dipolar part is summed over the spin density of the run without spin–orbit coupling. It leaves out each atom's field on itself, taking an atom to be all the points that lie nearest to it. With touching spheres as the atoms, it would be +0.007 meV per magnetic atom, in place of +0.008.", "In its projected form, r²SCAN sees the spin density only along the direction that is being tested, so a tilt of the spins away from that direction has no exchange field. Symmetry lets the spins cant when they lie along some of these directions. The projected form leaves out the energy of that canting, which can exceed the whole anisotropy, and reverse its sign.", "By the DFT code's own check, the state without spin–orbit coupling may be unstable. No lower one was sought, and it could have another anisotropy.", "The finest k-mesh has 4,000 points. The directions' energies are summed on it by tetrahedra, which have no smearing but converge more slowly with the k-mesh. The density, the spin and orbital moments and the elements' shares have a Gaussian smearing of 0.1 eV. The PAW data and the cutoff, of 561 eV, are the defaults of the DFT code.", "The remaining notes are on the crystal's structure and ground state.", "Another structure of this formula, one built by analogy with a form of Rh₂ZnAl, in space group Fm-3m, lies 6 meV per atom below the crystal.", "In its magnetic order, a distortion strains the crystal by up to 2.6%, which is averaged out in the structure that is given."]}, "run_times": {"this_property": ["r²SCAN single point (8 atoms, 500 k-points, spin-polarised): 26 s on 4 vCPUs (Intel Xeon).", "NumPy and SciPy, dipolar sum over the spin density: 5 s on 4 vCPUs (Intel Xeon).", "r²SCAN single point with force-theorem magnetic anisotropy, continued from the converged state (8 atoms, 500 k-points, 4,000-point k-mesh for the non-self-consistent bands, spin-polarised): 5.8 min on 4 vCPUs (Intel Xeon).", "Together these used 25 vCPU-minutes."]}}